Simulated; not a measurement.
{"formula": "CaCu", "space_group": "P2_1/m", "property": "relaxed structure and formation energy", "method": {"name": "r²SCAN", "program": "dft", "known_error": "On alloys and other crystals with few anions or none in our tests, it missed measured formation enthalpies by 0.05 eV per atom and volumes by 1.5% on average."}, "notes": ["A learned potential took the relaxation's first steps, and DFT finished it. No distortion of lower symmetry was looked for, except any that an order of spins or orbitals brings, so the crystal may be unstable against one.", "The hull is built from a list of measured and predicted phases of these elements, in the same method. Most of those were relaxed by a learned potential and then loosely by DFT, which in a few left the potential's cell as it was.", "In our tests the cohesive energies of 22 transition metals missed by 0.4 eV per atom on average, and a compound carries its elements' errors in proportion.", "The states at the Fermi level are averaged over about 0.1 eV.", "A label such as Ca1 counts that element's sites, in the structure's order.", "The formation energy is relative to fcc Ca and fcc Cu."], "values": {"formation_energy_eV_per_atom": -0.108, "energy_above_hull_meV_per_atom": 0, "cohesive_energy_eV_per_atom": 3.1, "band_gap_eV": 0.0, "states_at_fermi_level_per_eV_per_atom": 0.48, "unenhanced_sommerfeld_coefficient_mJ_per_K2_per_mol_of_atoms": 1.13, "density_g_per_cm3": 3.65, "volume_Å3_per_atom": 23.59, "magnetic_order": "none", "dimensions_of_bonding": 3, "is_polar": false, "nearest_neighbours_Å": {"Cu–Cu": 2.44, "Ca–Cu": 2.99}, "neighbours": {"Ca1, Ca2, Ca3, Ca4 and Ca5": "7 Cu at 2.99 to 3.25 Å and 6 Ca at 3.71 to 3.77 Å", "Cu1, Cu2, Cu3, Cu4 and Cu5": "2 Cu at 2.44 Å (119° apart) and 7 Ca at 2.99 to 3.25 Å"}, "lowest_mixture_of_other_formulas": [{"formula": "Ca3Cu2", "space_group": "Cmc2_1", "share_of_atoms": 0.769, "formation_energy_eV_per_atom": -0.092, "structure_is_by_analogy": true}, {"formula": "CaCu5", "space_group": "P6/mmm", "share_of_atoms": 0.231, "formation_energy_eV_per_atom": -0.115, "structure_is_from": "the Materials Project"}], "energy_above_that_mixture_meV_per_atom": -10}, "measured": ["Measured: density 3.53 g/cm³ (β, X-ray diffraction)."], "structure": {"cell": {"a": 5.779, "b": 4.207, "c": 19.468, "beta": 94.6}, "sites": [["Ca", "2e", 0.051, 0.25, 0.1714], ["Ca", "2e", 0.4342, 0.25, 0.7719], ["Ca", "2e", 0.6411, 0.25, 0.5719], ["Ca", "2e", 0.7396, 0.25, 0.9721], ["Ca", "2e", 0.8508, 0.25, 0.3713], ["Cu", "2e", 0.1031, 0.25, 0.5116], ["Cu", "2e", 0.2473, 0.25, 0.9114], ["Cu", "2e", 0.312, 0.25, 0.3114], ["Cu", "2e", 0.5571, 0.25, 0.1113], ["Cu", "2e", 0.8947, 0.25, 0.7117]], "relaxed_in": "r²SCAN", "before_relaxation": {"source": "a calculated one from the Materials Project", "space_group": "P2_1/m", "cell": {"a": 5.787, "b": 4.188, "c": 19.558, "beta": 94.56}, "sites": [["Ca", "2e", 0.0459, 0.25, 0.1713], ["Ca", "2e", 0.44, 0.25, 0.7717], ["Ca", "2e", 0.6446, 0.25, 0.5721], ["Ca", "2e", 0.7408, 0.25, 0.9722], ["Ca", "2e", 0.8452, 0.25, 0.3715], ["Cu", "2e", 0.1042, 0.25, 0.5113], ["Cu", "2e", 0.25, 0.25, 0.9115], ["Cu", "2e", 0.3049, 0.25, 0.3114], ["Cu", "2e", 0.5528, 0.25, 0.1115], ["Cu", "2e", 0.9036, 0.25, 0.7116]]}}, "notes_on_the_results": {"notes": ["Another structure of this formula, one from the Materials Project in space group Pnma, lies 1 meV per atom above the crystal, which counts as a tie, and has nearly the same volume.", "The relaxed crystal is itself among the listed phases, one from the Materials Project, and the Materials Project or the COD lists a sample in its space group.", "No lower state came from starting with parallel or opposed spins."]}, "run_times": {"relaxation_and_ground_state": ["r²SCAN single point (20 atoms, 24 k-points, spin-polarised): 3.0 min on 4 vCPUs (Intel Xeon).", "r²SCAN single point, 14 runs (20 atoms): from 21 s (72 k-points, light settings) to 4.8 min (72 k-points, spin-polarised, light settings) on 16 vCPUs, summing to 34 min.", "r²SCAN relaxation (20 atoms, 96 k-points, 4 steps): 96 s on 16 vCPUs (Intel Xeon).", "r²SCAN single point with band energies (20 atoms, 96 k-points, bands at 169 k-points): 1.8 min on 16 vCPUs (AMD EPYC).", "Together these used 10 vCPU-hours."]}}